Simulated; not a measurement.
{"formula": "Fr2PoBr6", "space_group": "Fm-3m", "property": "spin–orbit splittings at the band edges", "method": {"name": "r²SCAN with spin–orbit coupling", "program": "dft", "known_error": "In our tests on 11 semiconductors with no atom heavier than tellurium, r²SCAN's split-off energies were typically 5% under the measured ones (in Carrier and Wei, arXiv:cond-mat/0403409), while its gaps are usually too narrow, and its spin splittings have had only one test against measurement (Sakano et al., arXiv:1205.3005)."}, "notes": ["The bands, and so the gap, were made self-consistent with spin–orbit coupling, with no atom moved.", "The crystal has an inversion, which with time reversal keeps every level twofold, so no band's spins are split.", "The remaining notes are on the crystal's structure and ground state.", "Nearly all the compounds of Fr and Po from which the hull is built are copies of like elements' compounds, so a missing competing phase is likelier than usual.", "Without spin–orbit coupling, the gap in r²SCAN+rVV10 of a compound of Pb, Bi or Po can be far wider than the real one, as it is in PbTe and Bi₂Te₃.", "With spin–orbit coupling a gap in r²SCAN+rVV10 is usually too narrow, so it needn't be nearer the real one than the gap without."], "structure": {"cell": {"a": 11.044}, "sites": [["Fr", "8c", 0.25, 0.25, 0.25], ["Po", "4a", 0, 0, 0], ["Br", "24e", 0.251, 0, 0]], "relaxed_in": "r²SCAN+rVV10", "starting_structure": "a guess, made by putting other elements into another crystal's structure, with its cell estimated from like compounds, by learned potentials and a fit to DFT's volumes"}, "values": {"r²SCAN_gap_without_the_coupling_eV": 2.8, "r²SCAN_gap_with_the_coupling_eV": 2.02, "valence_top_at": "W", "conduction_bottom_at": "Γ", "valence_spin_splitting_meV": 0, "valence_spin_splitting_coefficient_α_eV_Å": 0, "conduction_spin_splitting_meV": 0, "conduction_spin_splitting_coefficient_α_eV_Å": 0}, "ground_state": {"method": "r²SCAN+rVV10", "program": "dft", "energy_above_hull_meV_per_atom": 0, "magnetic_order": "none"}, "notes_on_the_results": {"notes": ["Without the coupling, the conduction edge at L has three levels within 1.16 eV. With it, the second pair of levels there lies 1.78 eV higher than the first, and the third 2.39 eV higher. The closest fit to one threefold level has a split-off energy of 1.81 eV. That doesn't count as a value, since levels so far apart may be unrelated, and fit by chance.", "Without the coupling, the valence edge isn't a threefold level that lies clear of the other bands, so it gets no split-off energy."]}, "run_times": {"this_property": ["r²SCAN single point, 2 runs (9 atoms): 5 s (3×3×3 k-mesh) and 6 s (5×5×5 k-mesh) on 4 vCPUs (Intel Xeon).", "r²SCAN single point with band energies, 2 runs (9 atoms, 3×3×3 k-mesh): 8 s (bands at 13 k-points) and 10 s (bands at 22 k-points) on 4 vCPUs (Intel Xeon).", "r²SCAN+SOC single point with band energies (9 atoms, 3×3×3 k-mesh, with a search for the band edges over many further k-points): 92 s on 16 vCPUs (Intel Xeon).", "Together these used 26 vCPU-minutes."]}}